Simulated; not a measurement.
{"formula": "TbCrO4", "space_group": "I4_1/a", "property": "electric field gradients and quadrupole couplings", "method": {"name": "r²SCAN+U (U = 1 eV on Cr)", "program": "our DFT code", "known_error": "In our tests on 74 crystals, none a known magnet or with a U, 83 quadrupole couplings lay typically 10% from the measured ones, but small ones can be far off, and in four salts with nearly degenerate d orbitals Fe's Mössbauer splittings were mostly 1.6 to 3 times too large."}, "notes": ["The gradients are for atoms at rest. Vzz is the tensor's principal value of largest size. A coupling is the size of eQVzz/h, for the isotope's tabulated quadrupole moment Q (Stone, IAEA, INDC(NDS)-0833, 2021).", "The gradients are those of the magnetic state, whose order, uneven filling of the orbitals or slight distortion can give a site a gradient or an asymmetry that the structure's symmetry forbids. Where it makes a site's atoms differ, the largest is given. An NQR line leaves out the hyperfine field of that order, which would split it.", "Any hyperfine field from the 4f moments of Tb is left out.", "The remaining notes are on the crystal's structure and ground state.", "A real form can lie above another if it is made at high pressure or temperature. DFT can also misrank two forms, as r²SCAN puts rutile above anatase, and hcp Co above bcc.", "Tb is calculated as trivalent, with its 4f electrons held in the core, so their moment and levels are left out. Its PAW file is pslibrary's, regenerated with an added f projector that was set by agreement with VASP.", "Tb's filled 4f level can really lie above the anions' bands, and narrow the gap greatly.", "r²SCAN+U can choose the wrong magnetic order, or give one to a crystal that really has none."], "caution": "The crystal's structure or ground state is in some doubt; see the notes after the results.", "values": {"sites": {"Tb": {"Vzz_1e21_V_per_m2": null}, "Cr": {"Vzz_1e21_V_per_m2": -4.54, "asymmetry": 0.0, "isotope": "53Cr", "quadrupole_coupling_size_MHz": 16.5, "highest_NQR_line_MHz": 8.24}, "O": {"Vzz_1e21_V_per_m2": 5.2, "asymmetry": 0.7, "Vzz_axis": "towards a neighbouring Cr", "isotope": "17O", "quadrupole_coupling_size_MHz": 3.22, "highest_NQR_line_MHz": 0.894}}}, "structure": {"origin_choice": 2, "cell": {"a": 5.014, "c": 11.286}, "sites": [["Tb", "4a", 0, 0.25, 0.125], ["Cr", "4b", 0, 0.25, 0.625], ["O", "16f", 0.1412, 0.0065, 0.2977]], "relaxed_in": "r²SCAN+U (U = 1 eV on Cr)", "starting_structure": "a calculated one from the Materials Project"}, "ground_state": {"method": "r²SCAN+U", "program": "our DFT code", "energy_above_hull_meV_per_atom": 10, "magnetic_order_without_4f_moments": "antiferromagnetic", "kind_of_order_is_decided_in_this_method": false}, "notes_on_the_results": {"notes": ["In 10²¹ V/m², Vzz comes out as −3.85 (asymmetry 0.00) at Tb. That isn't given as a value, since the 4f electrons are frozen as a round shell, which leaves out their own gradient.", "By Löwdin's projections, O's p orbital along the axis of Vzz holds 1.52 electrons, and the two across it 1.67 each on average. These counts move charge from anions to cations, so they compare only between sites with like neighbours, and to about 0.03 electron. In our tests an imbalance of under 0.2 electron followed the gradient poorly.", "The remaining notes are on the crystal's structure and ground state.", "The crystal lies 10 meV per atom above another structure of this formula, a measured one (COD 1008092) in space group I4_1/amd.", "The magnetic order is undecided, since the lowest states are too close to rank with confidence.", "The gap depends on the order: in r²SCAN+U and on the same k-points, another state, with a net moment of 1.0 μB per formula unit, has a gap that is 0.23 eV narrower.", "The electrons with a U may settle in several states, and this is the lowest that a search found in this cell.", "In our tests on oxides of tetravalent or pentavalent Cr, so narrow a gap in r²SCAN with a U was typically a quarter of HSE06's. So it may be several times too narrow, though the only one that we could set against measurement was too wide."]}, "run_times": {"this_property": ["Our DFT code, r²SCAN+U single point with electric field gradients (12 atoms, 256 k-points, spin-polarised): 69 s on 4 vCPUs (AMD EPYC).", "Our DFT code, r²SCAN+U single point (12 atoms, 256 k-points, spin-polarised): 82 s on 4 vCPUs (AMD EPYC).", "Together these used 10 vCPU-minutes."]}}